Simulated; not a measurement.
{"formula": "BiTiS2", "space_group": "P2/c", "property": "relaxed structure and formation energy", "method": {"name": "r²SCAN", "program": "dft", "known_error": "On compounds other than oxides and halides in our tests, it missed measured formation enthalpies by 0.06 eV per atom and volumes by 1.6% on average. Its competing phases and elements may have used any of our builds. Put on one zero, their energies agreed within 0.13 meV per atom in nine of ten, but about one magnetic run in fifty ended in another state."}, "notes": ["A learned potential took the relaxation's first steps, and DFT finished it. No distortion of lower symmetry was looked for, except any that an order of spins or orbitals brings, so the crystal may be unstable against one.", "The values with spin–orbit coupling rest on a further run, with no atom moved. All the others leave it out.", "The hull is built from a list of measured and predicted phases of these elements, in the same method. Most of those were relaxed by a learned potential and then loosely by DFT, which in a few left the potential's cell as it was.", "In our tests the cohesive energies of 22 transition metals missed by 0.4 eV per atom on average, and a compound carries its elements' errors in proportion.", "Without spin–orbit coupling, which lowers free atoms of Tl, Pb, Bi and Po, the cohesive energy is too high.", "The states at the Fermi level are averaged over about 0.1 eV."], "structure": {"cell": {"a": 8.785, "b": 3.442, "c": 5.996, "beta": 103.54}, "sites": [["Bi", "2e", 0, 0.1925, 0.25], ["Ti", "2f", 0.5, 0.7485, 0.25], ["S", "4g", 0.3338, 0.2463, 0.3601]], "relaxed_in": "r²SCAN", "before_relaxation": {"source": "a calculated one from the Alexandria database", "space_group": "P2/c", "cell": {"a": 8.852, "b": 3.444, "c": 5.963, "beta": 103.11}, "sites": [["Bi", "2e", 0, 0.202, 0.25], ["Ti", "2f", 0.5, 0.7489, 0.25], ["S", "4g", 0.3334, 0.2468, 0.3607]]}}, "values": {"formation_energy_eV_per_atom": -1.09, "energy_above_hull_meV_per_atom": 33, "cohesive_energy_eV_per_atom": 4.31, "band_gap_eV": 0.0, "states_at_fermi_level_per_eV_per_atom": 0.56, "unenhanced_sommerfeld_coefficient_mJ_per_K2_per_mol_of_atoms": 1.31, "density_g_per_cm3": 6.05, "volume_Å3_per_atom": 22.03, "magnetic_order": "none", "list_of_orders": [{"order": "parallel spins (0.2 μB on Ti)", "energy_meV_per_magnetic_atom": -2.9}, {"order": "no moments", "energy_meV_per_magnetic_atom": 0}], "formation_energy_with_spin_orbit_eV_per_atom": -1.096, "band_gap_with_spin_orbit_eV": 0.0, "states_at_fermi_level_with_spin_orbit_per_eV_per_atom": 0.55, "dimensions_of_bonding": 3, "is_polar": false, "nearest_neighbours_Å": {"Ti–S": 2.44, "Bi–S": 2.86}, "neighbours": {"Bi": "2 S at 2.86 Å (173° apart) and 2 Bi at 3.28 Å", "Ti": "6 S (2 at 2.44 and 4 at 2.45 Å) and 6 Ti (2 at 3.44, 2 at 3.45 and 2 at 3.46 Å) [TiS₆ octahedron]", "S": "3 Ti (1 at 2.44 and 2 at 2.45 Å) and 1 Bi at 2.86 Å"}, "lowest_mixture_of_other_formulas": [{"formula": "TiS2", "space_group": "P-3m1", "share_of_atoms": 0.75, "formation_energy_eV_per_atom": -1.498, "structure_is_from": "the Materials Project"}, {"formula": "Bi", "share_of_atoms": 0.25}], "energy_above_that_mixture_meV_per_atom": 33}, "notes_on_the_results": {"notes": ["Through its 6 S, Ti shares edges with 6 Ti. That count leaves out Bi.", "The formation energy is relative to rhombohedral Bi, ω-Ti (lower in r²SCAN than its usual form) and orthorhombic S₈.", "Another structure of this formula, one from Alexandria in space group R-3m, lies 2 meV per atom above the crystal, which counts as a tie, and has nearly the same volume.", "This is the lowest state found from 14 collinear starts. The list's distances and energies, per Ti, are from rougher runs with fewer k-points, on the structure to which parallel spins first relaxed. With the two compared states relaxed and with the full k-points, the lowest of them loses its moments."]}, "run_times": {"relaxation_and_ground_state": ["The learned potential PET-MAD, first guess at the structure, which DFT may not use (8 atoms): 23 s on 4 vCPUs (AMD EPYC).", "r²SCAN single point, 10 runs (8 atoms): from 9 s (192 k-points, light settings) to 29 s (180 k-points, spin-polarised, light settings) on 4 vCPUs (AMD EPYC), summing to 2.3 min.", "r²SCAN single point, 18 runs: from 7 s (16 atoms, 90 k-points, spin-polarised, light settings) to 2.0 min (16 atoms, 288 k-points, spin-polarised) on 16 vCPUs (AMD EPYC), summing to 6.2 min.", "r²SCAN relaxation, 5 runs: from 20 s (8 atoms, 240 k-points, spin-polarised, 5 steps) to 36 s (16 atoms, 288 k-points, 6 steps) on 16 vCPUs (AMD EPYC), summing to 2.0 min.", "r²SCAN single point with band energies (8 atoms, 280 k-points, bands at 351 k-points): 13 s on 16 vCPUs (AMD EPYC).", "r²SCAN single point with density of states (8 atoms, 120 k-points, 960-point k-mesh for the density of states): 7 s on 16 vCPUs (AMD EPYC).", "r²SCAN+SOC single point with density of states (8 atoms, 120 k-points, 960-point k-mesh for the density of states): 34 s on 16 vCPUs (AMD EPYC).", "Together these used 2.6 vCPU-hours."]}}